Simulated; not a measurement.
{"formula": "Li3SbO4", "space_group": "P2/c", "property": "point defect", "of": {"defect": "interstitial H"}, "method": {"name": "r²SCAN supercell at one k-point, searched from several starting structures in PBEsol, corrected for its size, and set against HSE06's band edges", "program": "VASP 6.6.1, with our DFT code for the band edges and the permittivity, and pydefect 0.10.1 for the correction"}, "notes": ["Charges from +1 to −1 were calculated, in a supercell of 96 atoms whose images lie 9.9 Å apart. There, at one mean-value k-point, away from Γ, VASP relaxed twelve defect structures with PBEsol, and then, with r²SCAN, the best at each charge that the defect held. A relaxation stops, often at its first step in the second functional, once it is predicted to gain under 4 meV more in the first or 8 meV in the second, and that gain is counted. One that runs out of steps may have up to 50 meV left. The size correction (after Kumagai and Oba) uses a static permittivity of 11.6 to 14.1 by axis.", "Only its likeliest places were calculated, so a lower one may have been missed. Only the nearest neighbours are listed, so longer bonds may be left out. HSE06 often makes so wide a gap too narrow, by a few tenths of an eV or, in the widest, by over 2 eV, so levels may lie further from one edge or both than is given, and one just inside the true gap may be missed. The edges' error also passes into the formation energies of charged states, and of those with a shallow or localised carrier.", "The remaining notes are on the crystal's structure and ground state.", "The gap in r²SCAN is typically 20 to 30% too narrow, by our tests."], "caution": "Some of these results are doubtful; see the notes after them.", "structure": {"cell": {"a": 5.113, "b": 6.079, "c": 5.113, "beta": 108.54}, "sites": [["Li", "2e", 0, 0.0709, 0.25], ["Li", "2e", 0, 0.6469, 0.25], ["Li", "2f", 0.5, 0.8891, 0.25], ["Sb", "2f", 0.5, 0.3555, 0.25], ["O", "4g", 0.255, 0.1386, 0.0227], ["O", "4g", 0.2762, 0.3977, 0.5061]], "relaxed_in": "r²SCAN", "starting_structure": "a measured one from the Crystallography Open Database"}, "values": {"host_band_gap_eV": 5.15, "stable_charges": null, "transition_levels": [{"charges": "+1/0", "above_valence_band_eV": null, "below_conduction_band_eV": null}, {"charges": "0/-1", "above_valence_band_eV": null, "below_conduction_band_eV": null}], "formation_energy_with_fermi_level_at_valence_band_top_eV": {"+1": -2.13, "0": null, "-1": 6.82}, "formation_energy_with_fermi_level_in_mid_gap_eV": 0.45, "growth_for_these_energies": {"favours_the_defect": "most", "chemical_potentials_from_elements_at_0_K_eV": {"H": -0.71}, "in_equilibrium_with": ["H₂ gas at 1000 K and 1 bar"]}, "unpaired_electrons": {"+1": 0, "0": 1, "-1": 0}}, "ground_state": {"method": "r²SCAN", "program": "our DFT code", "energy_above_hull_meV_per_atom": 0, "magnetic_order": "none"}, "notes_on_the_results": {"notes": ["Aligned by the mean electrostatic potential, HSE06's valence-band top lies 0.82 eV below r²SCAN's, and its conduction-band bottom 0.29 eV above r²SCAN's, whose gap is 4.03 eV with the supercell's settings. These values leave out spin–orbit coupling, which hardly changes the ground state's gap. Unless it is said below, a deep level stays put while those edges move, so its depth changes by that edge's shift.", "The charges' crossing (+1/−1) lies 4.47 eV above the valence-band top.", "At a charge of +1, it has 1 O at 1.00 Å. At a charge of −1, it has 1 O at 0.98 Å. At a charge of 0 the defect has the localised electron. 31% of its orbital is on one Sb, with 55% in all on five O nearby. The Sb's 6 bonds to O, of 1.92 to 2.04 Å, lengthen by between 0.08 and 0.19 Å.", "The following capture's numbers are only for information, and aren't settled, since the energy of one of its two charges isn't. At a charge of 0 the defect can capture a hole from the valence-band top, which frees 4.02 eV. The atoms then move, by 2.0 amu^½ Å in mass-weighted distance, and give 1.67 eV to phonons, so the emission peaks at 2.35 eV. Of that relaxation, 0.42 eV is the correction for the cell's size, mostly for the ions' polarisation beyond it. The motion and its forces are only those within the cell. By the forces that set off that motion, the phonons' mean energy is 70 meV, and so the Huang–Rhys factor is 24. That makes the band 0.81 eV wide at half its height in the cold, and 0.86 eV at 300 K. The two states' parabolas cross 0.83 eV up, which is the classical barrier to capture without light. Any error in HSE06's gap passes into these energies.", "In r²SCAN the lowest state at a charge of −1 came from the proton's own structure, and lies 0.96 eV below the best from the other starting structures. From +1 to that state the H stays bonded to O, and one Sb–O bond lengthens from 2.03 to 2.49 Å.", "At a charge of 0 the electron is loosely trapped. In our tests such ones came out up to 1.1 eV deeper than in HSE06, so that charge's energy and levels aren't settled. H is bonded at −1 as it is at +1, so it isn't a hydride there, and the two electrons are on the host.", "These numbers aren't settled, and are only for information. The charges that came out stable are +1, 0 and −1. With the Fermi level at the valence-band top, the formation energy came out at 1.89 eV at a charge of 0. A localised carrier's energy is from an orbital of the distorted cell without it, and moves with its band edge from r²SCAN to HSE06. Counted from the valence-band top, the runs put the level (+1/0) at 4.02 eV and the level (0/−1) at 4.93 eV.", "H₂ is taken as no richer than at 1000 K and 1 bar, and all else is at 0 K. Steam and hydrogen's other gaseous compounds are counted only as solids at 0 K, so in a crystal that hydrogen reduces easily the true formation energy is higher. With the Fermi level less than 2.13 eV above the valence-band top its energy is below zero, so it would form until it had pushed the Fermi level back."], "on_the_method": {"known_error": "This sort of defect wasn't checked systematically, but donors' levels deeper than 0.1 eV were 0.4 eV from measured ones on average, and anion vacancies' 0.6 eV; formation energies were 0.5 eV off for Schottky and Frenkel pairs, nearly all in halides, and a like calculation of neutral oxygen vacancies was 0.8 eV off."}}, "run_times": {"this_property": ["Our DFT code, r²SCAN single point (16 atoms, 60 k-points): 8 s on 4 vCPUs (Intel Xeon 6975P-C).", "Our DFT code, HSE06 single point with band energies (16 atoms, 45 k-points, bands at 2 k-points): 59 s on 16 vCPUs (Intel Xeon).", "Our DFT code, r²SCAN single point with band energies (16 atoms, 126 k-points, bands at 4 k-points): 13 s on 4 vCPUs (Intel Xeon 6975P-C).", "Our DFT code, r²SCAN DFPT Γ-point phonons, permittivity and Born charges with their ground state (16 atoms, 60 k-points, further k-points of its own for the field's response): 26 s on 16 vCPUs (AMD EPYC).", "pydefect, finite-size charge corrections, 17 runs: 2 to 3 s each on 4 vCPUs (AMD EPYC), summing to 42 s.", "Its runs, timed or not, include those on the perfect crystal, and any on an element, but not those behind its hull of competing phases."]}}